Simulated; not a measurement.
{"series": "OH replaced by X (2.2 per nm², or 3/2 for each (1×1) cell of the unreconstructed face), on a rearranged form of hydroxylated β-Ga₂O₃(010), with terminal OH and bridging OH", "what_changes": "the halogen X", "about": "These values are gathered from the members' own records, and the series may have further members that aren't given here. A pair of members is compared in the methods that have both. The methods disagree on it if two put it in opposite orders, each by more than any stated margin, and it's otherwise too close to tell if one is within that margin. Signs are counted likewise. A percentage is null where the mean size is within the margin. Agreement between methods doesn't show that they're right.", "quantities": [{"quantity": "the mean energy of OH(surface) + HX(g) → X(surface) + H₂O(g), in eV", "methods_and_checks": ["r²SCAN+rVV10, on the lowest structures that a search on learned potentials and DFT's relaxations found. A mean or a change counts from the starting surface. RPBE, rev-vdW-DF2 and HSE06 are single points on the r²SCAN+rVV10 structures and lattice, and of those only rev-vdW-DF2 has dispersion. The cell keeps the untreated lattice, so a modified layer can be strained. Energies have no zero-point, thermal or spin–orbit terms, and none is a barrier. These values haven't been checked against measurements. The starting surface is a rearranged form, which a search with nothing added found below the surface as it was first made."], "members": [{"member": "F", "note": "The added atoms lie on the surface, and break none of its back bonds.", "r²SCAN+rVV10": -0.36, "RPBE": -0.45, "rev-vdW-DF2": -0.32, "HSE06": -0.4}, {"member": "Cl", "note": "The added atoms lie on the surface, and break none of its back bonds. The starting surface had 1 H₂O more.", "r²SCAN+rVV10": -0.41, "RPBE": -0.43, "rev-vdW-DF2": -0.37, "HSE06": -0.45}, {"member": "Br", "note": "The added atoms lie on the surface, and break none of its back bonds. The starting surface had 1 H₂O more.", "r²SCAN+rVV10": -0.51, "RPBE": -0.48, "rev-vdW-DF2": -0.46, "HSE06": -0.53}], "agreement": {"margin": 0.03, "all methods": {"on_each_member's_sign": {"agree": 3, "disagree": 0}, "on_each_pair's_order": {"agree": 1, "disagree": 0, "too_close_to_tell": 2}}, "RPBE against r²SCAN+rVV10": {"on_each_member's_sign": {"agree": 3, "disagree": 0}, "on_each_pair's_order": {"agree": 1, "disagree": 0, "too_close_to_tell": 2}, "mean_difference": -0.0267, "mean_absolute_difference_as_percent_of_the_mean_size": 10.9, "mean_absolute_difference_in_changes_between_members_as_percent_of_their_mean_size": 80.0}, "rev-vdW-DF2 against r²SCAN+rVV10": {"on_each_member's_sign": {"agree": 3, "disagree": 0}, "on_each_pair's_order": {"agree": 3, "disagree": 0}, "mean_difference": 0.0433, "mean_absolute_difference_as_percent_of_the_mean_size": 10.2, "mean_absolute_difference_in_changes_between_members_as_percent_of_their_mean_size": 6.7}, "HSE06 against r²SCAN+rVV10": {"on_each_member's_sign": {"agree": 3, "disagree": 0}, "on_each_pair's_order": {"agree": 3, "disagree": 0}, "mean_difference": -0.0333, "mean_absolute_difference_as_percent_of_the_mean_size": 7.8, "mean_absolute_difference_in_changes_between_members_as_percent_of_their_mean_size": 13.3}}}, {"quantity": "the rise of the vacuum level over the slab's inside, in eV", "methods_and_checks": ["r²SCAN+rVV10, on the lowest structures that a search on learned potentials and DFT's relaxations found. A mean or a change counts from the starting surface. RPBE, rev-vdW-DF2 and HSE06 are single points on the r²SCAN+rVV10 structures and lattice, and of those only rev-vdW-DF2 has dispersion. The cell keeps the untreated lattice, so a modified layer can be strained. Energies have no zero-point, thermal or spin–orbit terms, and none is a barrier. These values haven't been checked against measurements. The starting surface is a rearranged form, which a search with nothing added found below the surface as it was first made."], "members": [{"member": "F", "r²SCAN+rVV10": 0.49, "RPBE": 0.48, "rev-vdW-DF2": 0.48, "HSE06": 0.51}, {"member": "Cl", "r²SCAN+rVV10": 0.76, "RPBE": 0.76, "rev-vdW-DF2": 0.71, "HSE06": 0.78}, {"member": "Br", "r²SCAN+rVV10": 0.75, "RPBE": 0.74, "rev-vdW-DF2": 0.69, "HSE06": 0.76}], "agreement": {"margin": 0.03, "all methods": {"on_each_member's_sign": {"agree": 3, "disagree": 0}, "on_each_pair's_order": {"agree": 2, "disagree": 0, "too_close_to_tell": 1}}, "RPBE against r²SCAN+rVV10": {"on_each_member's_sign": {"agree": 3, "disagree": 0}, "on_each_pair's_order": {"agree": 2, "disagree": 0, "too_close_to_tell": 1}, "mean_difference": -0.00667, "mean_absolute_difference_as_percent_of_the_mean_size": 1.0, "mean_absolute_difference_in_changes_between_members_as_percent_of_their_mean_size": 3.7}, "rev-vdW-DF2 against r²SCAN+rVV10": {"on_each_member's_sign": {"agree": 3, "disagree": 0}, "on_each_pair's_order": {"agree": 2, "disagree": 0, "too_close_to_tell": 1}, "mean_difference": -0.04, "mean_absolute_difference_as_percent_of_the_mean_size": 6.0, "mean_absolute_difference_in_changes_between_members_as_percent_of_their_mean_size": 18.5}, "HSE06 against r²SCAN+rVV10": {"on_each_member's_sign": {"agree": 3, "disagree": 0}, "on_each_pair's_order": {"agree": 2, "disagree": 0, "too_close_to_tell": 1}, "mean_difference": 0.0167, "mean_absolute_difference_as_percent_of_the_mean_size": 2.5, "mean_absolute_difference_in_changes_between_members_as_percent_of_their_mean_size": 3.7}}}]}